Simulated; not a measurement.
{"material": "amorphous Al₀.₈Ge₀.₂O₁.₁₆N₀.₂₉ on GaN", "family": "amorphous insulators on GaN and silicon carbide", "design": {"channel": "GaN", "host": "Al", "guest": "Ge", "share": 0.2, "nitrogen": 0.2}, "what": "one cell of amorphous Al₀.₈Ge₀.₂O₁.₁₆N₀.₂₉", "formula": "Al41Ge10N15O59", "method": "Quenched from the melt with the learned potential PET-MAD, which also gave the vibrations, and relaxed with its cell in r²SCAN (our DFT code). The gap with vibrations is from one snapshot, so its difference from the gap at rest is noisy. A gap is at Γ. It passes over one filled level for every 20 anions, and up to as many empty ones that are spread over fewer than ten atoms. The optical permittivity is from r²SCAN in VASP.", "check_against_measurements": {"summary": "Barriers for holes were compared with 18 photoemission values from three groups, mostly of simple oxides on GaN. A change of insulator within one group's values was 0.63 eV off, against 1.03 eV for predicting no change, but among the metal oxides alone it was hardly better than predicting no change. Barriers for electrons failed the same check (1.6 eV off, no better than no change), and oxynitrides, the interface's own dipole and the other properties are unchecked.", "properties": {"barrier for holes": {"bar": "missed, with an error in a change of 0.63 eV, where 0.5 was allowed and predicting no change gives 1.03", "least_change_taken_as_resolved": "0.65 eV"}}, "failed": {"barrier for electrons": "an error in a change of 1.63 eV, against a bar of 0.50 and 1.60 for predicting no change"}}, "known_limit": "Against 12 measured cases on GaN and SiC, ten of this method's conduction edges were within about 0.8 eV, as often high as low. MgO's was about 3 eV too low, and that of an oxide of Al and Ti 1.5 eV too high. So a change in the barrier for electrons between insulators was no better than predicting none.", "caveats": ["By our own rule, a cell is partly crystallised if its cations' strongest Bragg peak is over half a perfect crystal's. Glassy ones have 0.15 to 0.4 of it, and some lie between.", "The hybrid's gaps of these glasses can miss those of real films by about 2 eV either way. Silica's is 9.9 eV against a measured 8.9 (Afanas'ev and Stesmans, 2000), and MgO's barriers on GaN are 2.3 eV for holes and 0.1 for electrons, against a measured 1.2 and 2.8 (Supardan and colleagues, 2019)."], "quench_ps": 14.1, "partly_crystallised": false, "gap_ev": {"r2scan": 3.667, "hse06": 4.616, "dielectric_dependent_pbe0": 6.196, "dielectric_dependent_pbe0_with_vibrations": 5.957}, "cations": {"Al": {"anions_around": 4.366, "median_bond_angstrom": 1.825}, "Ge": {"anions_around": 4.0, "median_bond_angstrom": 1.803}}, "largest_force_left_ev_angstrom": 0.042, "structure_from_learned_potential": {"lattice_angstrom": [[11.621, 0.0, 0.0], [0.0, 11.621, 0.0], [0.0, 0.0, 11.621]], "sites_fractional": [["Ge", 0.7854, 0.4236, 0.8485], ["O", 0.2307, 0.6724, 0.1558], ["N", 0.1344, 0.2984, 0.5749], ["O", 0.9956, 0.29, 0.9531], ["O", 0.7097, 0.058, 0.7257], ["O", 0.2456, 0.4881, 0.6533], ["O", 0.793, 0.0499, 0.5073], ["Al", 0.6694, 0.834, 0.4578], ["N", 0.2112, 0.2633, 0.3307], ["Ge", 0.5452, 0.4502, 0.2204], ["O", 0.1649, 0.4921, 0.4116], ["N", 0.4948, 0.9088, 0.8151], ["N", 0.0023, 0.5592, 0.5812], ["N", 0.3849, 0.0478, 0.9621], ["Al", 0.9543, 0.6086, 0.9746], ["O", 0.3153, 0.2907, 0.0324], ["Al", 0.432, 0.8428, 0.6883], ["Al", 0.0878, 0.224, 0.8572], ["Ge", 0.7214, 0.8347, 0.2148], ["Ge", 0.5462, 0.6849, 0.0981], ["O", 0.8313, 0.1274, 0.95], ["Al", 0.0722, 0.7053, 0.5758], ["Al", 0.1274, 0.4664, 0.551], ["Al", 0.6491, 0.054, 0.5773], ["Al", 0.9031, 0.9378, 0.5453], ["Ge", 0.2774, 0.1359, 0.0176], ["Al", 0.1438, 0.4078, 0.2951], ["O", 0.645, 0.902, 0.3264], ["O", 0.4075, 0.8528, 0.5271], ["Al", 0.1479, 0.1441, 0.2451], ["Al", 0.5401, 0.3259, 0.7976], ["Al", 0.9547, 0.8101, 0.793], ["O", 0.6289, 0.0508, 0.9345], ["O", 0.5141, 0.1818, 0.7626], ["Ge", 0.0141, 0.2021, 0.6026], ["Ge", 0.4923, 0.6099, 0.444], ["Al", 0.3837, 0.8906, 0.9453], ["O", 0.8892, 0.0551, 0.1339], ["O", 0.2214, 0.8565, 0.3569], ["O", 0.2435, 0.0642, 0.4784], ["Al", 0.7183, 0.5733, 0.3977], ["O", 0.8159, 0.8206, 0.476], ["Al", 0.2215, 0.8268, 0.7567], ["N", 0.4648, 0.5597, 0.1441], ["Ge", 0.743, 0.2881, 0.1993], ["O", 0.0849, 0.7712, 0.7204], ["Al", 0.8826, 0.4579, 0.5948], ["N", 0.4897, 0.8084, 0.0285], ["O", 0.4043, 0.3831, 0.8122], ["N", 0.4826, 0.5892, 0.5971], ["Al", 0.1579, 0.7845, 0.2348], ["Al", 0.2852, 0.3456, 0.6933], ["O", 0.4906, 0.069, 0.5681], ["Al", 0.5099, 0.229, 0.5968], ["Al", 0.9477, 0.1769, 0.0537], ["O", 0.2276, 0.6938, 0.5534], ["O", 0.8559, 0.6184, 0.355], ["O", 0.6362, 0.8946, 0.5961], ["O", 0.2029, 0.317, 0.8209], ["Al", 0.3253, 0.2963, 0.1957], ["O", 0.5784, 0.4982, 0.3727], ["O", 0.8927, 0.6303, 0.1183], ["Al", 0.9255, 0.7661, 0.3827], ["Al", 0.7209, 0.9044, 0.7251], ["O", 0.5729, 0.3675, 0.6581], ["O", 0.2869, 0.5366, 0.9483], ["O", 0.6475, 0.2026, 0.5364], ["O", 0.0667, 0.2098, 0.1442], ["Al", 0.9767, 0.9602, 0.2049], ["Al", 0.7846, 0.2042, 0.4718], ["O", 0.3408, 0.7283, 0.7407], ["O", 0.8836, 0.6872, 0.8571], ["O", 0.895, 0.2867, 0.5439], ["O", 0.0165, 0.0591, 0.5394], ["O", 0.0638, 0.5048, 0.0142], ["Al", 0.3574, 0.0006, 0.556], ["O", 0.0651, 0.0322, 0.312], ["O", 0.7792, 0.2667, 0.3411], ["Al", 0.3063, 0.7671, 0.4435], ["O", 0.4657, 0.3258, 0.2399], ["Al", 0.6176, 0.5083, 0.6362], ["N", 0.6931, 0.4365, 0.1805], ["O", 0.2608, 0.444, 0.2017], ["Al", 0.9604, 0.5864, 0.2474], ["O", 0.9957, 0.9084, 0.8971], ["O", 0.6818, 0.303, 0.8602], ["O", 0.7431, 0.506, 0.5395], ["Ge", 0.0996, 0.8578, 0.9891], ["O", 0.8741, 0.8551, 0.2575], ["Al", 0.3314, 0.5795, 0.2261], ["O", 0.0444, 0.7023, 0.2953], ["N", 0.3761, 0.6562, 0.3591], ["Al", 0.7303, 0.6645, 0.8632], ["N", 0.8401, 0.4857, 0.9753], ["O", 0.2364, 0.8543, 0.9087], ["Al", 0.4909, 0.0631, 0.8525], ["O", 0.2951, 0.9395, 0.6842], ["O", 0.0037, 0.1709, 0.746], ["N", 0.0275, 0.8403, 0.4912], ["O", 0.8686, 0.2946, 0.119], ["N", 0.1019, 0.8928, 0.1349], ["O", 0.6544, 0.6263, 0.9879], ["O", 0.6285, 0.6902, 0.4464], ["O", 0.6997, 0.8139, 0.8447], ["Al", 0.1822, 0.5985, 0.0264], ["Al", 0.7462, 0.0637, 0.0674], ["O", 0.6884, 0.5434, 0.7745], ["Al", 0.7507, 0.5636, 0.0972], ["Al", 0.1183, 0.9668, 0.4412], ["O", 0.2843, 0.1331, 0.1717], ["Al", 0.9712, 0.3944, 0.0642], ["O", 0.7077, 0.9124, 0.0801], ["N", 0.6743, 0.6875, 0.1968], ["N", 0.3619, 0.2712, 0.5741], ["Al", 0.3308, 0.6108, 0.6432], ["O", 0.6718, 0.1698, 0.1428], ["O", 0.8695, 0.3988, 0.7323], ["Ge", 0.2462, 0.2345, 0.4796], ["Al", 0.6071, 0.887, 0.9507], ["Al", 0.2974, 0.3937, 0.9205], ["O", 0.0129, 0.4473, 0.2229], ["O", 0.0823, 0.7043, 0.9715], ["Al", 0.7236, 0.146, 0.8507], ["O", 0.8676, 0.8834, 0.6914], ["O", 0.1486, 0.1137, 0.9434]]}, "structure_after_r2scan": {"lattice_angstrom": [[11.848, -0.176, -0.235], [-0.176, 11.255, 0.139], [-0.235, 0.139, 11.761]], "sites_fractional": [["Ge", 0.7778, 0.4306, 0.8358], ["O", 0.2287, 0.6767, 0.1544], ["N", 0.1374, 0.2937, 0.577], ["O", 0.0019, 0.29, 0.9532], ["O", 0.7095, 0.0563, 0.7246], ["O", 0.2483, 0.4837, 0.6596], ["O", 0.7893, 0.0511, 0.5087], ["Al", 0.6776, 0.8425, 0.4525], ["N", 0.2133, 0.2611, 0.3348], ["Ge", 0.5435, 0.4423, 0.2234], ["O", 0.1867, 0.4922, 0.427], ["N", 0.4863, 0.903, 0.8258], ["N", 0.0069, 0.5546, 0.5773], ["N", 0.3861, 0.0504, 0.9684], ["Al", 0.9477, 0.6055, 0.9788], ["O", 0.3159, 0.2956, 0.0371], ["Al", 0.4263, 0.8429, 0.6952], ["Al", 0.0875, 0.2194, 0.861], ["Ge", 0.7265, 0.8319, 0.2137], ["Ge", 0.5491, 0.6832, 0.1049], ["O", 0.8211, 0.1321, 0.9417], ["Al", 0.0767, 0.7053, 0.5766], ["Al", 0.1301, 0.4653, 0.5564], ["Al", 0.6494, 0.0553, 0.5779], ["Al", 0.9046, 0.9374, 0.5409], ["Ge", 0.2812, 0.1357, 0.0207], ["Al", 0.1582, 0.4137, 0.3103], ["O", 0.6564, 0.9074, 0.317], ["O", 0.3999, 0.8577, 0.536], ["Al", 0.1432, 0.1474, 0.2435], ["Al", 0.537, 0.3317, 0.7944], ["Al", 0.9637, 0.8135, 0.7876], ["O", 0.6268, 0.0466, 0.9346], ["O", 0.5196, 0.1796, 0.7668], ["Ge", 0.0125, 0.2013, 0.6027], ["Ge", 0.4916, 0.6155, 0.4381], ["Al", 0.3851, 0.8868, 0.9552], ["O", 0.8897, 0.0547, 0.123], ["O", 0.2159, 0.8588, 0.356], ["O", 0.2381, 0.0603, 0.4823], ["Al", 0.7134, 0.5817, 0.3857], ["O", 0.8202, 0.8189, 0.4688], ["Al", 0.2251, 0.8227, 0.7634], ["N", 0.4635, 0.556, 0.1473], ["Ge", 0.7484, 0.2858, 0.1932], ["O", 0.0894, 0.7704, 0.7198], ["Al", 0.8799, 0.4586, 0.5895], ["N", 0.4929, 0.8121, 0.0402], ["O", 0.4057, 0.384, 0.8168], ["N", 0.4802, 0.5928, 0.5889], ["Al", 0.1551, 0.7844, 0.2334], ["Al", 0.2821, 0.3351, 0.6954], ["O", 0.4941, 0.0685, 0.5721], ["Al", 0.5118, 0.2304, 0.595], ["Al", 0.9327, 0.1814, 0.0401], ["O", 0.2277, 0.6933, 0.5506], ["O", 0.8573, 0.6114, 0.3551], ["O", 0.6438, 0.8915, 0.591], ["O", 0.2068, 0.3092, 0.8234], ["Al", 0.3225, 0.296, 0.2001], ["O", 0.574, 0.4987, 0.3702], ["O", 0.8897, 0.6198, 0.1212], ["Al", 0.928, 0.7612, 0.383], ["Al", 0.7307, 0.9, 0.7205], ["O", 0.5669, 0.371, 0.6548], ["O", 0.2738, 0.5383, 0.9505], ["O", 0.6479, 0.2093, 0.5322], ["O", 0.0604, 0.226, 0.1467], ["Al", 0.9759, 0.9578, 0.1968], ["Al", 0.7823, 0.2078, 0.4693], ["O", 0.3381, 0.7214, 0.742], ["O", 0.8875, 0.6979, 0.857], ["O", 0.8956, 0.2909, 0.5431], ["O", 0.0125, 0.0617, 0.5327], ["O", 0.0553, 0.5013, 0.0288], ["Al", 0.355, 0.0085, 0.5653], ["O", 0.0605, 0.0322, 0.3073], ["O", 0.7889, 0.2634, 0.3346], ["Al", 0.3052, 0.7708, 0.443], ["O", 0.4625, 0.3142, 0.2465], ["Al", 0.618, 0.5162, 0.6267], ["N", 0.6851, 0.4303, 0.1764], ["O", 0.2627, 0.4466, 0.2083], ["Al", 0.9575, 0.5798, 0.2513], ["O", 0.0106, 0.9196, 0.8841], ["O", 0.677, 0.3077, 0.8564], ["O", 0.7408, 0.5102, 0.534], ["Ge", 0.1033, 0.8648, 0.9865], ["O", 0.8776, 0.8515, 0.255], ["Al", 0.336, 0.5884, 0.2225], ["O", 0.0439, 0.7003, 0.2955], ["N", 0.3773, 0.6687, 0.3533], ["Al", 0.7373, 0.6571, 0.8725], ["N", 0.8131, 0.5138, 0.9547], ["O", 0.2392, 0.8479, 0.9147], ["Al", 0.4873, 0.0616, 0.8598], ["O", 0.2967, 0.9432, 0.6921], ["O", 0.0057, 0.1684, 0.7453], ["N", 0.0271, 0.8383, 0.4911], ["O", 0.8685, 0.3078, 0.109], ["N", 0.0996, 0.8969, 0.1313], ["O", 0.6481, 0.6398, 0.9937], ["O", 0.6277, 0.6956, 0.4421], ["O", 0.6974, 0.8109, 0.8396], ["Al", 0.1749, 0.5989, 0.028], ["Al", 0.7424, 0.0578, 0.0573], ["O", 0.6817, 0.5507, 0.7654], ["Al", 0.7462, 0.5609, 0.0946], ["Al", 0.1165, 0.9634, 0.4367], ["O", 0.2734, 0.1338, 0.1732], ["Al", 0.0107, 0.3696, 0.0986], ["O", 0.7148, 0.9003, 0.0735], ["N", 0.6787, 0.6776, 0.207], ["N", 0.3592, 0.257, 0.5843], ["Al", 0.3336, 0.6091, 0.6384], ["O", 0.6787, 0.1624, 0.1372], ["O", 0.8608, 0.4002, 0.7276], ["Ge", 0.243, 0.2304, 0.4842], ["Al", 0.6055, 0.8743, 0.9435], ["Al", 0.3006, 0.3964, 0.9187], ["O", 0.0252, 0.4433, 0.2415], ["O", 0.0762, 0.7058, 0.9749], ["Al", 0.7097, 0.1478, 0.844], ["O", 0.8723, 0.8833, 0.6857], ["O", 0.1499, 0.109, 0.9526]]}, "run_times": ["r²SCAN and HSE06 on the channel's crystal in our DFT code (4 atoms): 11 s on 16 vCPUs (Intel Xeon).", "melt, quench and vibrations of the glass with PET-MAD, 6 runs (125 atoms): 2,098 to 2,444 s each on 4 vCPUs (AMD EPYC).", "r²SCAN relaxation of the glass in our DFT code, 6 runs (125 atoms): 81 to 798 s each on 16 vCPUs (AMD EPYC, Intel Xeon).", "levels of the glass in our DFT code, once with HSE06 and twice with dielectric-dependent PBE0, 6 runs (125 atoms): 201 to 594 s each on 16 vCPUs (AMD EPYC, Intel Xeon).", "melt and quench of the insulator on the channel with PET-MAD, 10 runs (311 atoms): 897 to 3,128 s each on 16 vCPUs (AMD EPYC, Intel Xeon).", "r²SCAN relaxation of the stack in our DFT code, 10 runs (401 atoms): 257 to 1,066 s each on 16 vCPUs (AMD EPYC, Intel Xeon)."]}